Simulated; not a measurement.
{"formula": "Na2Al2TeS3", "space_group": "C2", "property": "phonon spectrum", "method": {"name": "harmonic phonons by finite displacements in r²SCAN+rVV10", "program": "The DFT code for the forces and phonopy 4.13 for the interpolation, with our own scripts for the force constants and sums", "known_error": "In our tests of r²SCAN on insulators without moments, the highest optical frequency at Γ, without any longitudinal shift, was typically 1.3% from the measured one (91 crystals) and the entropy at 298 K 1.2% (62), with nine in ten within about 6 and 4%, but one soft polar mode was 30% too low."}, "notes": ["The force constants are from frozen waves at 6 distinct wavevectors, on a superlattice that is at least 12 Å across.", "The LO–TO splitting is from Born charges and ε∞ found by perturbation theory with r²SCAN.", "The optical frequencies at Γ are without the shift of the longitudinal modes.", "The sums over the modes are given whether or not the crystal survives to each temperature, and leave out anharmonicity and thermal expansion.", "An instability between the calculated wavevectors could be missed, as could a weak one to a uniform strain.", "The Debye temperature is that of a Debye spectrum with the same mean frequency, and can lie far from the usual one, which rests on the sound waves.", "Wavevectors q are in the reciprocal axes of the conventional cell.", "The values leave out spin–orbit coupling.", "The remaining notes are on the crystal's structure and ground state.", "The gap in r²SCAN+rVV10 is typically 20 to 30% too narrow, by our tests."], "caution": "Some of these results are doubtful; see the notes after them.", "values": {"has_imaginary_modes": false, "highest_frequency_cm-1": 508, "optical_frequencies_at_gamma_cm-1": [75, 84, 96, 102, 141, 147, 158, 165, 176, 180, 212, 216, 232, 250, 272, 343, 386, 431, 442, 447, 448], "highest_longitudinal_frequency_at_gamma_cm-1": 508, "frequencies_at_zone_boundary_cm-1": {"q = (1, 0, 0)": [29, 47, 65, 70, 97, 98, 119, 131, 133, 136, 163, 169, 180, 218, 221, 225, 273, 273, 336, 418, 446, 457, 460, 473], "q = (1/2, 1/2, 0)": [32, 37, 65, 84, 97, 115, 123, 132, 136, 141, 152, 168, 186, 204, 218, 234, 259, 275, 359, 377, 442, 444, 470, 476], "q = (1, 0, 1/2)": [32, 46, 65, 88, 102, 113, 120, 131, 135, 149, 165, 175, 191, 198, 207, 219, 263, 270, 351, 376, 446, 449, 467, 482], "q = (0, 0, 1/2)": [37, 46, 60, 74, 90, 111, 121, 123, 131, 134, 159, 174, 176, 201, 225, 239, 273, 297, 341, 404, 431, 449, 449, 472], "q = (1/2, 1/2, 1/2)": [47, 48, 60, 74, 88, 98, 108, 127, 142, 154, 162, 179, 192, 204, 218, 223, 263, 284, 350, 385, 443, 445, 461, 476]}, "dispersion_cm-1": {"(ζ, 0, 0)": {"ζ = 0": [0, 0, 0, 76, 84, 102, 107, 142, 152, 158, 165, 180, 184, 212, 224, 232, 250, 286, 343, 404, 431, 446, 448, 468], "ζ = 1/4*": [15, 28, 35, 76, 85, 98, 102, 140, 147, 159, 166, 179, 184, 213, 222, 233, 250, 285, 343, 405, 435, 448, 450, 467], "ζ = 1/2*": [34, 43, 56, 77, 90, 93, 96, 134, 141, 154, 168, 178, 181, 213, 221, 231, 256, 283, 341, 411, 443, 448, 459, 465], "ζ = 3/4*": [33, 48, 64, 75, 89, 93, 113, 128, 137, 145, 166, 173, 179, 215, 221, 227, 265, 279, 337, 416, 446, 454, 462, 469], "ζ = 1": [29, 47, 65, 70, 97, 98, 119, 131, 133, 136, 163, 169, 180, 218, 221, 225, 273, 273, 336, 418, 446, 457, 460, 473]}, "(0, ζ, 0)": {"ζ = 0": [0, 0, 0, 75, 85, 96, 103, 141, 147, 161, 169, 176, 186, 212, 216, 236, 251, 272, 346, 386, 431, 442, 447, 508], "ζ = 1/4": [19, 37, 53, 78, 85, 101, 113, 137, 143, 146, 165, 174, 184, 212, 217, 235, 255, 273, 355, 375, 434, 442, 455, 502], "ζ = 1/2*": [13, 52, 61, 74, 97, 106, 129, 132, 138, 144, 153, 155, 189, 203, 218, 236, 260, 277, 354, 379, 444, 447, 462, 485], "ζ = 3/4*": [33, 53, 64, 65, 95, 98, 124, 127, 145, 146, 154, 163, 187, 205, 218, 231, 269, 276, 340, 406, 446, 458, 459, 473], "ζ = 1": [29, 47, 65, 70, 97, 98, 119, 131, 133, 136, 163, 169, 180, 218, 221, 225, 273, 273, 336, 418, 446, 457, 460, 473]}, "(0, 0, ζ)": {"ζ = 0": [0, 0, 0, 76, 84, 97, 102, 141, 147, 158, 165, 178, 180, 215, 224, 232, 250, 299, 343, 402, 431, 446, 448, 471], "ζ = 1/8*": [13, 17, 37, 74, 86, 95, 102, 138, 142, 156, 165, 173, 187, 212, 222, 234, 253, 298, 343, 403, 430, 447, 448, 472], "ζ = 1/4*": [30, 33, 56, 76, 85, 96, 104, 132, 135, 149, 159, 173, 193, 203, 222, 237, 260, 297, 343, 405, 429, 448, 449, 472], "ζ = 3/8*": [37, 46, 53, 80, 85, 105, 115, 128, 129, 142, 155, 174, 186, 200, 224, 239, 268, 297, 341, 405, 430, 449, 449, 472], "ζ = 1/2": [37, 46, 60, 74, 90, 111, 121, 123, 131, 134, 159, 174, 176, 201, 225, 239, 273, 297, 341, 404, 431, 449, 449, 472]}}, "density_of_states": {"bin_width_cm-1": 40, "percent_of_modes": [4, 12, 12, 15, 11, 12, 7, 2, 4, 3, 3, 14, 1]}, "mean_frequency_cm-1": 218, "mean_frequency_by_element_cm-1": {"Na": 144, "Al": 322, "Te": 98, "S": 237}, "debye_temperature_of_the_mean_frequency_K": 417, "widest_gap_cm-1": 37, "branch_groups": [{"branches": 16, "range_cm-1": [0, 239], "kinetic_energy_percent": {"Na": 37, "S": 34, "Te": 17, "Al": 11}}, {"branches": 2, "range_cm-1": [250, 299], "kinetic_energy_percent": {"S": 47, "Al": 39}}, {"branches": 2, "range_cm-1": [336, 419], "kinetic_energy_percent": {"Al": 51, "S": 47}}, {"branches": 4, "range_cm-1": [429, 508], "kinetic_energy_percent": {"Al": 60, "S": 40}}], "zero_point_energy_meV_per_atom": 40.5, "vibrational_free_energy_meV_per_atom": {"50 K": 40, "100 K": 36, "200 K": 18, "298 K": -10, "600 K": -135, "1000 K": -360}, "vibrational_entropy_J_per_K_mol_atoms": {"50 K": 4.2, "100 K": 11.1, "200 K": 22.7, "298 K": 31.1, "600 K": 47.5, "1000 K": 59.9}, "isochoric_heat_capacity_J_per_K_mol_atoms": {"50 K": 6.8, "100 K": 13.4, "200 K": 19.8, "298 K": 22.2, "600 K": 24.2, "1000 K": 24.7}, "isochoric_specific_heat_at_298_K_J_per_g_K": 0.549, "mean_on_site_force_constant_N_per_m": {"Na": 33, "Al": 195, "Te": 109, "S": 140}, "rms_displacement_along_one_axis_at_298_K_Å": null, "rms_displacement_along_one_axis_at_0_K_Å": null, "rms_displacement_by_axis_at_298_K_Å": null}, "structure": {"cell": {"a": 11.027, "b": 6.356, "c": 6.619, "beta": 122.43}, "sites": [["Na", "4c", 0.1574, 0, 0.8857], ["Al", "4c", 0.1332, 0.4486, 0.3984], ["Te", "2a", 0, 0.6642, 0], ["S", "2b", 0, 0.2637, 0.5], ["S", "4c", 0.2471, 0.7035, 0.6754]], "relaxed_in": "r²SCAN+rVV10", "starting_structure": "a calculated one, made by putting other elements into a structure from the Materials Project or the Crystallography Open Database and relaxing it with the learned potential PET-OMat"}, "ground_state": {"method": "r²SCAN+rVV10", "program": "dft", "energy_above_hull_meV_per_atom": 17, "magnetic_order": "none"}, "notes_on_the_results": {"notes": ["No mode is imaginary at the wavevectors that were calculated. Between them the interpolation dips to 7i cm⁻¹ in a few modes, which is probably its own error. Calculated directly at q = (0, 1/4, 0), where it gave 7i, the lowest mode is 19 cm⁻¹.", "The zone's boundary is listed only where a wave doubles the cell. The softest mode there has 61% of its kinetic energy on Te, 20% on S and 18% on Na.", "The displacements are unsettled and may be far off, and the sums at 50 to 200 K are less sure than the rest, since they rest on the longest waves, which the interpolation makes too soft.", "The dispersion's lines are in the reciprocal axes of the conventional cell, and run from Γ up to the wave that doubles the primitive cell. A point with * is interpolated, which is least sure for the lowest branches, and can make a real mode imaginary. At ζ = 0 the longitudinal modes have their shift for that direction. Here the interpolation may well make the lowest modes too soft."]}, "run_times": {"this_property": ["r²SCAN+rVV10 single point, 115 runs: from 9 s (8 atoms, 48 k-points) to 31 s (16 atoms, 24 k-points) on 4 vCPUs (Intel Xeon), summing to 39 min.", "r²SCAN+rVV10 single point, 13 runs (64 atoms, 8 k-points): 23 to 33 s each on 16 vCPUs (Intel Xeon), summing to 5.9 min.", "r²SCAN DFPT permittivity and Born charges with their ground state (8 atoms, 48 k-points, further k-points of its own for the field's response): 26 s on 16 vCPUs (Intel Xeon).", "phonopy, phonon spectrum and thermal properties from given force constants (8 atoms): 5 s on 4 vCPUs (Intel Xeon).", "phonopy, phonon density of states from given force constants (8 atoms): 3 s on 4 vCPUs (Intel Xeon).", "phonopy, phonon dispersion from given force constants (8 atoms): 2 s on 4 vCPUs (Intel Xeon).", "Together these used 4.3 vCPU-hours."]}}